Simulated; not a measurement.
{"material": "amorphous Sb₂₅As₁₂Se₅₁S₁₂", "family": "selector and phase-change alloys", "design": {"base": "Se", "second": "Sb", "second_percent": 25, "third": "As", "third_percent": 12, "fourth": "S", "fourth_percent": 12}, "nominal_atomic_percent": {"As": 12.0, "S": 12.0, "Sb": 25.0, "Se": 51.0}, "method": "One cell of this glass. A learned potential (a NEP) made a melt of about 100 atoms at 1400 K. The DFT code then cooled it on r²SCAN+rVV10's own forces, from 1200 to 300 K at 14 K/ps under 0.3 GPa, at Γ, with large-core PAW datasets, a cutoff of 300 eV, a smearing of 0.15 eV, steps of 7 fs and a loose convergence of the electrons. It then relaxed the atoms and the volume at 0 K, with its usual datasets. One cell's values scatter about the glass's. The load was chosen to bring six trial glasses near their measured densities when a learned potential cooled them. So fast a quench leaves more disorder than a real glass has, and the composition may really crystallise or unmix. The DFT code calculated the cells in r²SCAN+rVV10 at Γ, without spin. A cell counts as relaxed if no force is over 0.15 eV/Å. A learned potential proposes how the ions follow a strain or a field, and directions in which it slides are pinned. That can leave one cell's modulus a fifth too high. The moduli are Voigt's averages, an upper bound. Neighbours are counted within 0.4 Å of the sum of their covalent radii but not across four-membered rings, and their means are over the atoms. The mean bond length averages each kind of bond's median. The formation energy is from the elements' crystals, in the same build and at the same cutoff but on their own k-meshes, with no correction. The electrons' responses are plain r²SCAN's. ε∞ and the Born charges are by perturbation theory, on a shifted 2×2×2 mesh. The spectrum is the DFT code's, of independent electrons on a 2×2×2 mesh, with the empty bands raised by HSE06's shift. Tauc's line is fitted where α is 100,000 to 400,000 per cm. The index is at 1550 nm, from that spectrum alone. The index leaves out the defects' absorption, below the Tauc gap or under 0.25 eV in r²SCAN. From that cut up to the foot of the range of Tauc's fit, or to 0.2 eV above the cut if that is higher, ε₂ is capped by a curve of Tauc's form, (1 − cut/E)², which is scaled to meet the spectrum there, so that ε₂ falls to zero with no step. That shape is a choice. The cut, and the share of ε₂ that the cap keeps, are the whole glass's. A nearly gapless cell's index can be a fifth from the others'.", "check_against_measurements": "None of these values has been checked against measurements.", "atoms_in_the_cell": {"As": 12, "S": 12, "Sb": 26, "Se": 52}, "density_g_per_cm3": 4.614, "youngs_modulus_gpa": null, "mean_coordination": 2.431, "mean_bond_length_angstrom": 2.528, "formation_energy_ev_per_atom": -0.124, "static_dielectric_constant": 18.612, "refractive_index": 2.975, "tauc_gap_ev": 1.489, "bulk_modulus_gpa": null, "shear_modulus_gpa": null, "electronic_dielectric_constant": 8.909, "hse06_gap_between_levels_at_gamma_ev": 1.596, "failures": [], "structure_relaxed_by_dft": {"cubic_cell_side_angstrom": 14.548, "positions_angstrom": {"As": [[12.576, 7.273, 8.968], [11.147, 8.332, 5.833], [13.402, 9.527, 3.503], [8.802, 3.85, 3.625], [4.965, 10.766, 3.388], [7.339, 10.677, 6.802], [5.574, 8.544, 4.447], [7.942, 11.085, 10.689], [13.332, 1.988, 4.244], [0.161, 4.667, 9.768], [9.821, 2.213, 5.829], [3.055, 4.392, 11.693]], "S": [[3.149, 6.713, 9.595], [0.834, 10.184, 4.267], [13.27, 0.142, 9.959], [7.769, 8.617, 7.531], [4.366, 14.448, 8.779], [14.295, 6.15, 11.423], [4.952, 5.677, 12.029], [13.108, 7.606, 4.825], [2.554, 0.49, 13.79], [4.001, 10.209, 1.495], [1.095, 11.961, 7.292], [8.914, 3.283, 7.573]], "Sb": [[5.416, 7.703, 8.991], [10.546, 12.115, 12.934], [13.834, 10.387, 14.045], [13.045, 0.104, 0.892], [13.573, 4.755, 13.478], [3.698, 5.532, 3.017], [10.29, 3.132, 0.056], [1.997, 1.909, 4.991], [14.297, 13.956, 12.054], [5.261, 14.2, 2.947], [5.551, 1.398, 13.418], [10.259, 13.039, 5.215], [11.6, 5.941, 2.994], [12.009, 2.094, 10.894], [7.84, 5.38, 6.584], [3.791, 11.162, 9.295], [2.34, 1.076, 9.476], [8.163, 9.054, 1.589], [0.213, 12.563, 5.07], [5.349, 1.184, 6.903], [2.049, 1.212, 1.448], [9.461, 9.049, 9.646], [2.568, 8.226, 11.41], [8.936, 7.506, 13.063], [0.848, 9.467, 7.429], [3.452, 12.424, 0.289]], "Se": [[1.919, 6.035, 14.419], [8.178, 6.988, 10.63], [9.791, 12.64, 10.516], [14.396, 8.171, 1.751], [1.252, 10.053, 9.994], [12.798, 9.518, 8.125], [4.185, 2.444, 10.849], [5.683, 5.276, 7.955], [9.288, 5.221, 1.524], [6.645, 11.908, 8.836], [12.56, 3.84, 9.049], [11.914, 3.471, 5.485], [10.731, 9.159, 12.197], [6.655, 4.216, 4.538], [7.503, 0.503, 4.092], [12.277, 7.505, 0.935], [3.488, 3.001, 6.762], [7.318, 11.14, 2.852], [6.15, 4.89, 13.711], [12.965, 11.601, 11.794], [14.41, 0.955, 6.247], [0.026, 6.352, 7.999], [2.444, 3.751, 13.968], [10.951, 6.477, 7.321], [7.169, 14.399, 0.404], [12.601, 3.099, 1.218], [12.781, 11.93, 1.258], [9.678, 7.284, 4.137], [4.702, 9.782, 11.343], [14.211, 2.549, 12.202], [3.894, 6.922, 0.808], [8.385, 1.83, 2.341], [6.03, 14.039, 11.675], [11.15, 0.199, 13.662], [4.2, 13.986, 5.407], [4.467, 2.013, 2.261], [3.421, 7.489, 4.704], [1.181, 4.911, 2.704], [1.69, 11.155, 13.392], [6.401, 7.378, 2.506], [0.869, 4.319, 4.993], [10.526, 0.296, 7.086], [4.089, 9.441, 7.354], [11.089, 4.703, 12.646], [2.034, 13.486, 10.889], [2.096, 13.276, 2.343], [7.055, 9.169, 13.784], [12.419, 11.69, 5.764], [11.897, 0.227, 3.32], [7.473, 3.19, 12.718], [9.617, 11.308, 7.095], [7.019, 12.626, 13.371]]}}, "notes_on_the_results": {"why_null": "Values of youngs_modulus_gpa, bulk_modulus_gpa and shear_modulus_gpa that aren't known to be sound are left out."}, "run_times": ["melt and quench on a learned NEP in LAMMPS, and an anneal on PET-MAD-S 1.6, of which only 4 hot melts are used here, 6 runs (98 to 102 atoms): 731 to 1,021 s each on 4 vCPUs (AMD EPYC, Intel Xeon).", "r²SCAN+rVV10 dynamics in the DFT code, for one of a quench's four stages, 16 runs (98 to 102 atoms): 275 to 356 s each on one H100.", "r²SCAN+rVV10 relaxation, 4 runs (98 to 102 atoms): 417 to 554 s each on 8 vCPUs (Intel Xeon).", "r²SCAN optical spectrum and HSE06 levels in the DFT code, 4 runs (98 to 102 atoms): 288 to 374 s each on 16 vCPUs (Intel Xeon).", "r²SCAN+rVV10 elastic constants in the DFT code, with the ions' moves proposed by the learned potential PET-MAD-S 1.6, 4 runs (98 to 102 atoms): 147 to 533 s each on 16 vCPUs (AMD EPYC, Intel Xeon).", "r²SCAN response to a field in the DFT code, 4 runs (98 to 102 atoms): 23 to 36 s each on one H100.", "r²SCAN+rVV10 force constants in the DFT code, along moves proposed by the learned potential PET-MAD-S 1.6, 4 runs (98 to 102 atoms): 121 to 262 s each on 16 vCPUs (AMD EPYC, Intel Xeon)."]}